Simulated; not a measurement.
{"formula": "Ag2SnTe2Se", "space_group": "Cmc2_1", "property": "Seebeck coefficient against doping and temperature", "of": {"carriers": "holes"}, "method": {"name": "Boltzmann equation at a constant relaxation time, on r²SCAN's bands with spin–orbit coupling and without rVV10", "program": "The DFT code and BoltzTraP2 26.3.1", "known_error": "In our tests on six undoped semimetals at 300 K, it had the wrong sign in four, and missed the measured coefficients by 9 to 177 μV/K. In later tests with the DFT code on ScAs and WSi₂, whose bands overlap by over 1 eV, it had the right signs, and missed their small coefficients by up to 7 μV/K. In our tests on 18 doped crystals with gaps under 1 eV in r²SCAN, it missed 76 measured coefficients by 24 μV/K in the median, and nine in ten by under 100."}, "notes": ["BoltzTraP2 interpolated the bands from 187 k-points that symmetry leaves distinct, and misses further points near the edges by about 2 meV.", "The undoped values hang on the gap, and the coefficient above all on the assumption that electrons and holes have the same relaxation time.", "Each mass is that of one parabolic band with as many holes and the same conductivity or Seebeck coefficient. Those are of the holes alone, and count the undoped crystal's own among them.", "The values without an axis are for grains of all orientations side by side.", "While one sign of carrier conducts, the coefficient depends on how the relaxation time changes with energy, and not on its length. The second set of values has scattering in proportion to the density of states, which in doped crystals missed measurements by more, nearly always falling short, and sometimes had the wrong sign.", "The highest power factor is sought among the dopings of 10¹⁷ to 10²¹ per cm³ that give the coefficient the carriers' own sign, and leave the Fermi level within 0.5 eV of the gap.", "Doping only moves the Fermi level in the static crystal's bands, which is crude at 10²¹ per cm³. Phonon drag and polarons are left out, and whether the crystal can be so doped or so heated isn't calculated.", "The remaining notes are on the crystal's structure and ground state.", "The ground state's two gaps alone don't show whether spin–orbit coupling has inverted the bands.", "r²SCAN+rVV10 puts Cu's and Ag's filled d levels too high, so such a compound's gap is typically 0.6 to 1.1 eV too narrow, and can close."], "caution": "Some of these results are doubtful; see the notes after them.", "values": {"net_doping_per_cm3": [1e+18, 1e+19, 1e+20, 1e+21], "seebeck_coefficient_microvolt_per_K": {"300 K": [-3, 283, 162, 44], "600 K": [-89, 22, 228, 82], "900 K": [-76, -46, 179, 111]}, "seebeck_coefficient_with_scattering_by_density_of_states_microvolt_per_K": {"300 K": [-216, -126, 35, 33], "600 K": [-88, -129, -156, 43], "900 K": [-66, -77, -143, 4]}, "seebeck_coefficient_by_axis_microvolt_per_K": {"a": {"300 K": [-156, 267, 176, 46], "600 K": [-151, -108, 213, 83], "900 K": [-157, -146, 73, 122]}, "b": {"300 K": [46, 285, 163, 44], "600 K": [-72, 57, 231, 75], "900 K": [-66, -31, 190, 97]}, "c": {"300 K": [7, 284, 159, 44], "600 K": [-77, 38, 227, 87], "900 K": [-51, -19, 193, 118]}}, "conductivity_over_relaxation_time_1e18_per_ohm_m_s": {"300 K": [0.13, 0.37, 2.7, 19], "600 K": [1.0, 0.79, 2.4, 18], "900 K": [2.2, 2.0, 2.6, 17]}, "conductivity_over_relaxation_time_by_axis_1e18_per_ohm_m_s": {"a": {"300 K": [0.052, 0.074, 0.57, 5.1], "600 K": [0.56, 0.36, 0.57, 4.7], "900 K": [1.2, 1.1, 0.82, 4.3]}, "b": {"300 K": [0.13, 0.41, 3.0, 23], "600 K": [0.93, 0.78, 2.7, 21], "900 K": [2.1, 2.0, 2.8, 18]}, "c": {"300 K": [0.21, 0.61, 4.5, 31], "600 K": [1.5, 1.2, 3.9, 30], "900 K": [3.2, 3.0, 4.2, 28]}}, "undoped_seebeck_coefficient_microvolt_per_K": {"300 K": -136, "600 K": -98, "900 K": -79}, "undoped_seebeck_coefficient_with_scattering_by_density_of_states_microvolt_per_K": {"300 K": -166, "600 K": -83, "900 K": -65}, "undoped_seebeck_coefficient_by_axis_microvolt_per_K": {"a": {"300 K": -200, "600 K": -152, "900 K": -158}, "b": {"300 K": -117, "600 K": -83, "900 K": -70}, "c": {"300 K": -126, "600 K": -86, "900 K": -54}}, "undoped_conductivity_over_relaxation_time_1e18_per_ohm_m_s": {"300 K": 0.19, "600 K": 1.1, "900 K": 2.2}, "undoped_conductivity_over_relaxation_time_by_axis_1e18_per_ohm_m_s": {"a": {"300 K": 0.093, "600 K": 0.6, "900 K": 1.2}, "b": {"300 K": 0.17, "600 K": 0.97, "900 K": 2.1}, "c": {"300 K": 0.3, "600 K": 1.6, "900 K": 3.2}}, "undoped_carriers_of_each_sign_per_cm3": {"300 K": 5.2e+17, "600 K": 4.7e+18, "900 K": 2e+19}, "fermi_level_below_the_valence_band_top_eV": {"300 K": [-0.07, -0.02, 0.06, 0.21], "600 K": [-0.15, -0.11, 0.01, 0.21], "900 K": [-0.19, -0.17, -0.06, 0.19]}, "conductivity_mass_in_electron_masses": {"300 K": [0.75, 0.8, 1.0, 1.4], "600 K": [1.1, 1.2, 1.2, 1.5], "900 K": [1.4, 1.4, 1.4, 1.7]}, "seebeck_mass_in_electron_masses": {"300 K": [1.0, 1.1, 1.5, 1.5], "600 K": [1.5, 1.5, 1.5, 1.4], "900 K": [1.5, 1.5, 1.5, 1.4]}, "highest_power_factor_over_relaxation_time_1e10_W_per_m_K2_s": {"300 K": 7.8, "600 K": 17, "900 K": 23}, "doping_at_that_power_factor_per_cm3": {"300 K": 2e+20, "600 K": 4e+20, "900 K": 5e+20}, "seebeck_coefficient_at_that_power_factor_microvolt_per_K": {"300 K": 123, "600 K": 152, "900 K": 153}, "gap_of_these_bands_eV": 0.09}, "structure": {"cell": {"a": 13.449, "b": 7.629, "c": 7.246}, "sites": [["Ag", "8b", 0.1559, 0.1683, 0], ["Sn", "4a", 0, 0.3402, 0.494], ["Te", "8b", 0.1681, 0.1746, 0.379], ["Se", "4a", 0, 0.3385, 0.8631]], "relaxed_in": "r²SCAN+rVV10", "starting_structure": "a calculated one from the Alexandria database"}, "ground_state": {"method": "r²SCAN+rVV10", "program": "dft", "energy_above_hull_meV_per_atom": 58, "magnetic_order": "none"}, "notes_on_the_results": {"notes": ["The undoped crystal's own electrons and holes change the coefficient by 10 μV/K or more up to 10¹⁹ per cm³ at 300 K, up to 10²⁰ at 600 K and up to 10²⁰ at 900 K, and the second set's often at heavier doping and lower temperature too. Those values, of which some even have their sign reversed, hang on the gap, and on giving electrons and holes the same relaxation time. r²SCAN usually makes a gap too narrow. HSE06 gives these bands a gap of 0.37 eV.", "The bands have a gap of 0.09 eV, against a gap of 0.18 eV without spin–orbit coupling. A narrow gap or an overlap can change much with the method, and these results with it.", "Within 0.3 eV of their top, the valence bands have maxima at a point near k = (0.03, 0.03, 0) (2 valleys, in one spin–orbit branch). Here k is in the reciprocal axes of the conventional cell. Valleys with a barrier of under 15 meV between them count as one. Where the coupling parts the spins, a valley that is named for a point may lie beside it."]}, "run_times": {"this_property": ["r²SCAN single point, 2 runs (12 atoms): 32 s (36 k-points) and 43 s (5×5×5 k-mesh) on 4 vCPUs (Intel Xeon).", "r²SCAN single point with band energies, 2 runs (12 atoms, 72 k-points): 37 s (bands at 11 k-points) and 3.5 min (bands at 76 k-points) on 4 vCPUs.", "r²SCAN+SOC single point with band energies, 4 runs (12 atoms, 72 k-points): from 46 s (bands at 27 k-points) to 82 s (bands at 98 k-points) on 16 vCPUs (AMD EPYC), summing to 4.0 min.", "BoltzTraP2, band interpolation and Boltzmann transport (12 atoms, 14 bands, 187 irreducible k-points): 11 s on 4 vCPUs (AMD EPYC).", "BoltzTraP2, band interpolation and search for valleys (12 atoms, 14 bands, 187 irreducible k-points): 9 s on 4 vCPUs (AMD EPYC).", "Together these used 88 vCPU-minutes."]}}